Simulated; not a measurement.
{"formula": "KCu4As2", "space_group": "R-3m", "property": "surface energy and work function", "of": {"face": "(1 0 -1 1)", "terminations": ["half a plane of As, with Cu at 0.33 Å beneath it as cut", "half a plane of As, with Cu at 0.72 Å beneath it as cut"]}, "method": {"name": "r²SCAN on a slab", "program": "dft", "known_error": "In our r²SCAN tests, work functions were 0.2 eV too low on average and up to 0.7 (37 faces of 16 crystals), and five elements' mean surface energies within 21% of measurement; compounds' are untested."}, "notes": ["The surface stress is rough: in our test on one face of a metal, it went from 0.8 to 1.9 N/m with the mesh and the thickness.", "The cut leaves half of one plane on each side, and a face that ends in a whole plane can have very different values.", "The cut breaks 15.5 Cu–As (2.42 to 2.73 Å), 11.2 Cu–Cu (2.50 to 2.60 Å) and 7.0 K–As (3.36 Å) bonds per nm², for the two new faces together.", "The slab's two sides differ, so its energy and stress are their means, and any pair of numbers is in the order of the terminations.", "The slab is bare and stoichiometric. A learned potential (PET-OMat) chose its cut and starting positions, from which r²SCAN relaxed it, with its middle held. A reconstruction may have been missed, and no other thickness was tried."], "caution": "Some of these results are doubtful; see the notes after them.", "structure": {"cell": {"a": 4.086, "c": 25.89}, "sites": [["K", "3a", 0, 0, 0], ["Cu", "6c", 0, 0, 0.1455], ["Cu", "6c", 0, 0, 0.4467], ["As", "6c", 0, 0, 0.2409]], "relaxed_in": "r²SCAN", "starting_structure": "a calculated one from the Materials Project", "slab": {"atoms": 56, "thickness_A": 14.0, "surface_cell": {"a": 8.17, "b": 8.95, "gamma": 103.2}}}, "values": {"mean_surface_energy_J_per_m2": 0.86, "work_function_eV": [3.51, 4.26], "mean_tensile_surface_stress_averaged_over_directions_N_per_m": 0.4, "outer_atoms_move_out_from_slab_middle_A": [{"As": -0.06}, {"As": 0.1}]}, "ground_state": {"method": "r²SCAN", "program": "dft", "energy_above_hull_meV_per_atom": 0, "magnetic_order": "none"}, "notes_on_the_results": {"notes": ["Those differ slightly, which adds to the error of any difference between the runs, and can by itself fail a check.", "Relaxing forms new Cu–As bonds of 2.53 Å in place of severed ones.", "It moves As atoms by up to 2.2 Å, so the values are of a face that has rearranged, and may no longer end as it was cut.", "Another cut of this face gives 0.89 J/m², as the mean of its two sides.", "Another cut of this face gives 0.84 J/m²."]}, "run_times": {"this_property": ["The learned potential PET-OMat, first guess at the structure, which DFT may not use (7 atoms): 8 s on 4 vCPUs (Intel Xeon).", "The learned potential PET-OMat, screening and relaxations of candidate slabs, 3 runs (at most 112 atoms): from 57 s (1 face) to 5.5 min (14 faces) on 16 vCPUs, summing to 7.6 min.", "r²SCAN relaxation in a fixed cell, 6 runs (cell with vacuum): from 65 s (28 atoms, 54 k-points, 4 steps) to 5.0 min (56 atoms, 25 k-points, 5 steps) on 16 vCPUs, summing to 14 min.", "r²SCAN single point (28 atoms, 112 k-points, cell with vacuum): 3.0 min on 16 vCPUs (Intel Xeon).", "r²SCAN single point, 8 runs: from 77 s (14 atoms, 931 k-points) to 3.4 min (56 atoms, 49 k-points, cell with vacuum) on 16 vCPUs (Intel Xeon), summing to 17 min.", "r²SCAN single point, 2 runs (7 atoms, 1,862 k-points): 1.9 to 2.5 min each on 4 vCPUs (Intel Xeon).", "Together these used 12 vCPU-hours.", "These runs were for 6 cuts of its faces together."]}}